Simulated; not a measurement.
{"formula": "Li2(SH)(SeH)", "space_group": "Pm", "property": "relaxed structure and formation energy", "method": {"name": "r²SCAN", "program": "dft", "known_error": "On compounds other than oxides and halides in our tests, it missed measured formation enthalpies by 0.06 eV per atom and volumes by 1.6% on average. Its competing phases and elements may have used any of our builds. Put on one zero, their energies agreed within 0.13 meV per atom in nine of ten, but about one magnetic run in fifty ended in another state."}, "notes": ["DFT took every step of the relaxation. No distortion of lower symmetry was looked for, except any that an order of spins or orbitals brings, so the crystal may be unstable against one.", "The hull is built from a list of measured and predicted phases of these elements, in the same method. Most of those were relaxed by a learned potential and then loosely by DFT, which in a few left the potential's cell as it was.", "The formation energy leaves out zero-point energy, which matters with so much hydrogen.", "A label such as H1 counts that element's sites, in the structure's order.", "Our list of phases has no other structure of this formula, so none was compared.", "The gap in r²SCAN is typically 20 to 30% too narrow, by our tests."], "values": {"formation_energy_eV_per_atom": -0.802, "energy_above_hull_meV_per_atom": 2, "cohesive_energy_eV_per_atom": 3.02, "band_gap_eV": 3.5, "gap_is_direct": true, "least_direct_gap_eV": 3.5, "density_g_per_cm3": 2.06, "volume_Å3_per_atom": 17.05, "magnetic_order": "none", "dimensions_of_bonding": 3, "is_polar": true, "nearest_neighbours_Å": {"H–S": 1.34, "H–Se": 1.47, "Li–S": 2.5}, "neighbours": {"Li": "2 S at 2.50 and 2.51 Å and 2 Se at 2.61 and 2.62 Å [LiS₂Se₂ tetrahedron, angles 104 to 117°]", "H1": "1 Se at 1.47 Å, facing 1 Se at 2.52 Å (Se–H···Se 174°)", "H2": "1 S at 1.34 Å, facing 1 S at 2.78 Å (S–H···S 177°)", "Se": "1 H at 1.47 Å and 4 Li (2 at 2.61 and 2 at 2.62 Å)", "S": "1 H at 1.34 Å and 4 Li (2 at 2.50 and 2 at 2.51 Å)"}, "shortest_distances_of_other_pairs_Å": {"Li–Li": 3.02}, "lowest_mixture_of_other_formulas": [{"formula": "LiSH", "space_group": "P4_2/mbc", "share_of_atoms": 0.5, "formation_energy_eV_per_atom": -0.87, "structure_is_from": "the Materials Project"}, {"formula": "LiSeH", "space_group": "Pmc2_1", "share_of_atoms": 0.5, "formation_energy_eV_per_atom": -0.739, "structure_is_by_analogy": true}], "energy_above_that_mixture_meV_per_atom": 2}, "structure": {"cell": {"a": 3.978, "b": 6.238, "c": 4.124, "beta": 91.53}, "sites": [["Li", "2c", 0, 0.2576, 0], ["H", "1a", 0.3918, 0, 0.5275], ["H", "1b", 0.5144, 0.5, 0.3539], ["Se", "1a", 0.0237, 0, 0.5021], ["S", "1b", 0.5021, 0.5, 0.0278]], "relaxed_in": "r²SCAN", "before_relaxation": {"source": "a calculated one from the Open Quantum Materials Database", "space_group": "Pm", "cell": {"a": 3.93, "b": 6.174, "c": 4.063, "beta": 91.43}, "sites": [["Li", "2c", 0, 0.2581, 0], ["H", "1a", 0.39, 0, 0.5196], ["H", "1b", 0.5187, 0.5, 0.3647], ["Se", "1a", 0.0127, 0, 0.501], ["S", "1b", 0.5026, 0.5, 0.0301]]}}, "notes_on_the_results": {"notes": ["Through its 2 Se and 2 S, Li shares edges with 2 Li, and corners with 8 Li (Li–S/Se–Li 104 to 176°).", "The formation energy is relative to bcc Li, H₂ molecules, trigonal Se and orthorhombic S₈.", "No moments survive from a start with parallel spins.", "The band gap is direct, at Γ."]}, "run_times": {"relaxation_and_ground_state": ["The learned potential PET-MAD, first guess at the structure, which DFT may not use (6 atoms): 14 s on 4 vCPUs (AMD EPYC).", "r²SCAN single point, 4 runs (6 atoms): from 8 s (90 k-points, spin-polarised) to 11 s (360 k-points) on 4 vCPUs (Intel Xeon), summing to 41 s.", "r²SCAN relaxation, 3 runs (6 atoms): from 8 s (60 k-points, 5 steps) to 9 s (90 k-points, 4 steps) on 4 vCPUs (Intel Xeon), summing to 25 s.", "r²SCAN single point with band energies, 2 runs (6 atoms, 90 k-points): 6 s (bands at 5 k-points) and 9 s (bands at 197 k-points) on 4 vCPUs (Intel Xeon).", "Together these used 6.3 vCPU-minutes."]}}